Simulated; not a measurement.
{"step": "CH3CH(CH2)CH3* → CH3C(CH2)CH3* + H*", "abbreviations": {"CH3CH(CH2)CH3": "isobutyl, C4H9"}, "face": "Al₃Sc(111)", "about": "Part of a network of reactions for the thermal atomic layer deposition of Al3Sc on itself. The slab was cut from the crystal at rev-vdW-DF2's lattice (a = 4.094 Å), and is 7.3 Å thick, with its lowest 50% of atoms held and Al and Sc outermost. In rev-vdW-DF2 it had the lowest surface energy of 9 endings of 5 low-index faces that aren't polar, each in its smallest cell, at chemical potentials midway between those of the film's equilibria with its two neighbouring solids. In rev-vdW-DF2's tests of this slab with Cl, CO and an adatom, a finer k-mesh than the energies' moved an energy of adsorption by up to 0.03 eV (2.3%), a wider cell (where the site was the same) by 0.04 eV (2.8%), and more held layers by 0.11 eV (7.6%), where the percentages are of those energies' mean size.", "method": "Plane-wave PAW DFT in our DFT code. rev-vdW-DF2 made the structures and vibrations, from starts that learned potentials proposed, and r²SCAN+rVV10, optB88-vdW and RPBE are single points on those structures. optB88-vdW is close kin to rev-vdW-DF2, so their agreement shows little, and RPBE has no dispersion, so it binds large fragments too weakly. A star marks what is adsorbed. Each fragment is alone in its cell on a clean face, where a film that grows is crowded and rough. Energies are electronic, with no zero-point energy unless they say so. The slab is Al48Sc16, with its lowest 32 atoms held, in a cell of 1.16 nm² by 25 Å, with a dipole correction. Its k-mesh is 2×2 shifted for structures and 3×3 shifted for energies, which are extrapolated from a Gaussian smearing of 0.2 eV. Each energy had a search for lower electronic states. rev-vdW-DF2's also tested for a magnet, and the other methods have spin only where it found one. Wavenumbers are with the slab held still, so by the reduced mass the stretch of a bond to one of its atoms is too low, by up to about half where that atom is much the lighter. Reactants and products are each at their lowest found, and apart, from runs that aren't among those timed here. Atoms count as bonded within 1.22 times the sum of their covalent radii plus 0.1 Å, and hollows of different stacking aren't told apart.", "search": "The learned potential PET-MAD began 18 scans and 40 guesses with the bonds half made, and refined the lowest, which it also tried at 24 other places. Another learned potential climbed from 32 copies of the lowest tops. DFT tried 4 of the lowest paths, and a lower one may exist. Moves between sites and conformers are taken to be faster than the step. One calculator jumped between all these structures, which is the likely cause of any warning on its trajectory's energy.", "known_errors": ["Against 15 barriers of small molecules on Ru, Rh, Ir and NiAl, derived from measurements (three are those of functionals that match molecular beams, one of them RPBE), the mean absolute error was 0.41 eV (46% of the mean size) in rev-vdW-DF2, 0.50 (55%) in r²SCAN+rVV10, 0.35 (39%) in optB88-vdW and 0.16 (18%) in RPBE. On average rev-vdW-DF2 put the 7 from the gas 0.56 eV (77%) too low, the 5 splittings on the surface 0.29 eV (31%) too low and the 3 recombinations 0.28 eV (22%) too high. In rev-vdW-DF2, 29 differences between them of over 0.2 eV (0.87 on average) were 58% off, and 86% had the right sign. So rev-vdW-DF2 missed our pass mark (0.2 eV and 25%, with differences under 50% off and 85% right in sign). RPBE met it. Trends between faces are barely tested. No measured case had a halogen, a precursor or a large ligand, or was on Mo or a silicide.", "A random 162 steps were searched again on PET-MAD alone, about three times as hard and from another seed. In rev-vdW-DF2 its top was over 0.1 eV lower (about 14% of a typical barrier) in 24, and that much higher in 11. Only 10 of the lower ones were converged saddles that lead to the products, and those were at most 0.5 eV lower.", "As a test of the program alone, VASP made r²SCAN+rVV10 single points on the same structures for 1099 steps of smaller fragments without spin. Its barriers differed from our DFT code's by a mean 0.004 eV (0.6% of their mean size), and by at most 0.03."], "outcome": "The top is a saddle that was converged on DFT's forces, with a negative curvature along its mode. DFT relaxations from its two sides gave the structures before and after it. Those could stop at 0.05 eV/Å, so either may be a shelf and no true minimum.", "top_above_the_reactants_eV": {"rev-vdW-DF2": 0.65, "r²SCAN+rVV10": 0.73, "optB88-vdW": 0.65, "RPBE": 0.7, "range": "0.08 eV, 12% of their mean size (0.08 eV without RPBE)"}, "reaction_energy_eV": {"rev-vdW-DF2": 0.19, "r²SCAN+rVV10": 0.21, "optB88-vdW": 0.13, "RPBE": 0.06, "range": "0.15 eV, 102% of their mean size (0.08 eV without RPBE)", "signs": "agree"}, "rates": {"about": "By transition-state theory, at kT/h over the highest in free energy of the top and the two sides, with no tunnelling, diffusion or count of equivalent paths. Where two fragments meet, a constant is per site, and is to be multiplied by both coverages. The adsorbate's atoms vibrate harmonically on a rigid slab, with imaginary modes and those under 50 cm⁻¹ raised to that, which understates the entropy of what is loosely bound.", "°C": [200, 300, 400], "forward": {"rev-vdW-DF2_zero_point_change_to_the_top_eV": -0.16, "rev-vdW-DF2_prefactor_over_the_top_at_300_°C_per_s": "1.3e+13", "log10_rate_constant_per_s": {"rev-vdW-DF2": [7.8, 8.8, 9.5], "r²SCAN+rVV10": [7.0, 8.1, 9.0], "optB88-vdW": [7.8, 8.8, 9.5], "RPBE": [7.3, 8.4, 9.1], "range": [0.8, 0.7, 0.5], "range_without_RPBE": [0.8, 0.7, 0.5]}}, "backward": {"rev-vdW-DF2_zero_point_change_to_the_top_eV": -0.02, "rev-vdW-DF2_prefactor_over_the_top_at_300_°C_per_s": "1.5e+12", "log10_rate_constant_per_s": {"rev-vdW-DF2": [7.4, 8.2, 8.8], "r²SCAN+rVV10": [6.8, 7.7, 8.4], "optB88-vdW": [6.8, 7.7, 8.4], "RPBE": [5.5, 6.7, 7.5], "range": [1.9, 1.5, 1.3], "range_without_RPBE": [0.6, 0.5, 0.4]}}}, "in_rev-vdW-DF2": {"apart": {"CH3CH(CH2)CH3*": "C to 1 Al and 1 Sc; C to 1 Sc; H to 1 Sc", "CH3C(CH2)CH3*": "no bond to the slab", "H*": "H to 2 Al and 1 Sc"}, "along_the_path": {"before": {"eV_against_the_top_on_the_structures_mesh": -0.64, "parting_C4–H5_Å": 1.14, "bonded": "C to 1 Al and 1 Sc; C to 1 Sc; H to 1 Sc"}, "top": {"eV_against_the_top_on_the_structures_mesh": 0.0, "parting_C4–H5_Å": 1.53, "bonded": "C to 1 Sc (×2); H to 1 Al and 1 Sc"}, "after": {"eV_against_the_top_on_the_structures_mesh": -0.45, "parting_C4–H5_Å": 2.71, "bonded": "H to 2 Al and 1 Sc"}}, "at_the_top": {"bonds_to_the_slab_Å": {"C1–Sc(s)": [2.5], "C4–Sc(s)": [2.7], "H5–Al(s)": [1.98], "H5–Sc(s)": [1.98]}, "own_bonds_Å": {"C1–C4": 1.42, "C4–C6": 1.52, "C4–C10": 1.52}, "bader_charge_e": -0.7, "bader_charges_e": {"C1": -0.28, "C4": -0.04, "C6": 0.03, "C10": 0.02}, "work_function_eV": {"clean": 4.43, "with_it": 4.01}, "d_band_centre_of_the_bonded_atoms_when_clean_eV": 1.95, "largest_move_of_a_slab_atom_Å": 0.22, "wavenumbers_cm-1": "776i 48 55 72 161 170 232 252 308 369 396 537 608 755 768 830 924 948 1011 1016 1085 1234 1307 1345 1358 1377 1418 1421 1423 1438 1469 2923 2926 2982 2985 3001 3003 3027 3110", "structure_Å": "C1 0.00 0.00 2.41; H2 -1.08 -0.02 2.58; H3 0.52 -0.95 2.56; C4 0.70 1.21 2.63; H5 1.11 1.90 1.32; C6 -0.08 2.38 3.20; H7 0.42 3.34 3.01; H8 -0.17 2.25 4.29; H9 -1.09 2.44 2.78; C10 2.12 1.10 3.16; H11 2.07 0.95 4.26; H12 2.70 2.02 2.98; H13 2.66 0.25 2.73; Sc(s) 0.21 0.70 0.02; Al(s) 1.62 3.23 -0.04"}}, "run_times": ["a search for a fragment's poses with the learned potential PET-MAD (77 atoms): 494 s on 16 vCPUs (Intel Xeon).", "a search for a step's saddles with the learned potential PET-MAD (77 atoms): 864 s on 16 vCPUs (AMD EPYC).", "rev-vdW-DF2 search for a saddle and its ends in our DFT code, with the learned potential PET-MAD choosing the steps, 2 runs (77 atoms): 256 to 515 s each on 16 vCPUs (AMD EPYC).", "rev-vdW-DF2 relaxation of a slab in our DFT code (64 atoms): 17 s on 16 vCPUs (AMD EPYC).", "rev-vdW-DF2 single point on a slab in our DFT code, with a search for lower electronic states, 3 runs (64 to 77 atoms): 14 to 211 s each on 16 vCPUs (AMD EPYC, Intel Xeon).", "r²SCAN+rVV10 single point on a slab in our DFT code, with a search for lower electronic states, 2 runs (64 to 77 atoms): 59 to 137 s each on 16 vCPUs (AMD EPYC, Intel Xeon).", "optB88-vdW single point on a slab in our DFT code, with a search for lower electronic states, 2 runs (64 to 77 atoms): 23 to 62 s each on 16 vCPUs (AMD EPYC).", "RPBE single point on a slab in our DFT code, with a search for lower electronic states, 2 runs (64 to 77 atoms): 12 to 19 s each on 16 vCPUs (AMD EPYC).", "searches for saddles and their ends with a learned potential, and not DFT (77 atoms): 16 s on one shared H100.", "rev-vdW-DF2 force constants of an adsorbate by finite differences in our DFT code, 3 runs (77 atoms): 384 to 456 s each on 16 vCPUs (AMD EPYC, Intel Xeon)."]}